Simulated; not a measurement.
{"formula": "Ca3LaBi3", "space_group": "P2_13", "property": "refractive index and optical absorption", "method": {"name": "r²SCAN+rVV10 by independent particles, moved to HSE06's gap, without excitons, local fields, phonons or spin–orbit coupling", "program": "dft", "known_error": "In our test on PbTe, whose gap spin–orbit coupling nearly closes, this method falsely made it a solar cell of 28% efficiency."}, "notes": ["r²SCAN+rVV10 misplaces the f levels of La, so the transitions from or to them are unreliable.", "The onsets share the error of HSE06's gap. In our tests on 56 compounds of Tl, Pb or Bi, HSE06 without spin–orbit coupling missed the measured gap by 0.5 eV on average, and was usually too wide.", "The remaining notes are on the crystal's structure and ground state.", "The ground state's band edges weren't searched for again with spin–orbit coupling, so its gap with that may be too wide. The ground state's two gaps alone don't show whether spin–orbit coupling has inverted the bands.", "Without spin–orbit coupling, the gap in r²SCAN+rVV10 of a compound of Pb, Bi or Po can be far wider than the real one, as it is in PbTe and Bi₂Te₃.", "With spin–orbit coupling a gap in r²SCAN+rVV10 is usually too narrow, unless the bands are inverted, so it needn't be nearer the real one than the gap without."], "caution": "Some of these results are doubtful; see the notes after them.", "values": {"refractive_index_at_long_wavelengths": 3.66, "electronic_permittivity": 13.4, "refractive_index_at_589_nm": 4.18, "abbe_number": null, "onset_of_direct_absorption_at_1_per_μm_eV": 1.13, "onset_above_band_gap_eV": 0.07, "onset_of_direct_absorption_at_10_per_μm_eV": 1.57, "direct_absorption_at_589_nm_per_μm": 40, "efficiency_of_an_ideal_solar_cell_0.5_μm_thick_by_direct_absorption_percent": 30.2}, "structure": {"cell": {"a": 9.691}, "sites": [["Ca", "4a", 0.0712, 0.0712, 0.0712], ["Ca", "4a", 0.5744, 0.5744, 0.5744], ["Ca", "4a", 0.8209, 0.8209, 0.8209], ["La", "4a", 0.3189, 0.3189, 0.3189], ["Bi", "12b", 0.0025, 0.7496, 0.123]], "relaxed_in": "r²SCAN+rVV10", "starting_structure": "a guess, made by putting other elements into another crystal's structure, and relaxing or resizing it with learned potentials"}, "ground_state": {"method": "r²SCAN+rVV10", "program": "dft", "energy_above_hull_meV_per_atom": 0, "magnetic_order": "none"}, "notes_on_the_results": {"notes": ["Spin–orbit coupling takes much of HSE06's gap, so this spectrum, which lacks it, may be far from the real one.", "Every transition is moved up by 0.16 eV, which makes the least direct gap 1.11 eV, as in HSE06. The band gap in HSE06 is 1.06 eV, and without phonons nothing is absorbed between the two.", "The transition across r²SCAN+rVV10's least direct gap, at Γ, is allowed: its Kane energy 2|p|²/m is 1.72 eV, as a mean over polarisations. Several states lie at each end, and the Kane energy is summed over those at one end.", "Up to 8 eV, the mean ε₂, smoothed by 0.1 eV, has a peak of 17 at 2.4 eV.", "Light of 589 nm lies above the direct gap, so the index there is the real part of a complex one, which we haven't tested and which can change fast with the wavelength. The index doesn't rise from 656 nm to 486, where it is 4.63 and 3.61, so it has no Abbe number.", "Sunlight (AM1.5G) offers 45.3 mA/cm² above the band gap of 1.06 eV, of which a film 500 nm thick on a mirror, with no reflection at its front, absorbs 42.8 by direct transitions. With only the radiative loss of a perfect absorber with that gap, a film's efficiency would be 30.2%.", "Spin–orbit coupling, which is left out, narrows the least direct gap by 0.57 eV, and may move the onsets by as much. A solar cell's efficiency could be far from this one.", "Spin–orbit coupling may invert these bands, which would make this spectrum's edge false."]}, "run_times": {"this_property": ["HSE06 single point with band energies, 2 runs (28 atoms, 3×3×3 k-mesh): 58 s (bands at 1 k-point) and 60 s (bands at 3 k-points) on 32 vCPUs (AMD EPYC).", "r²SCAN+rVV10 single point with independent-particle optics (28 atoms, 54 k-points, 437 bands, k·p interpolation between the k-points): 73 s on 16 vCPUs (AMD EPYC).", "r²SCAN+rVV10 single point with independent-particle optics (28 atoms, 54 k-points, 1 k-point for the optics, 154 empty bands): 61 s on 16 vCPUs (AMD EPYC).", "Together these used 99 vCPU-minutes."]}}